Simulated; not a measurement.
{"formula": "Rb2PbSnBi2", "space_group": "P3m1", "property": "orbital make-up of the electronic states", "method": {"name": "r²SCAN+rVV10, with Löwdin's projections of the states", "program": "our DFT code", "known_error": "In our tests on 61 crystals, our DFT code and VASP agreed within 0.05 eV on a centre and 1 point on a share nine times in ten, but another choice of orbitals often changes a share by 10 to 60% of itself, and typically moves a centre by 0.1 eV, or by 0.3 for an early metal's d and 0.7 for a metal's p."}, "notes": ["Our DFT code projects the states on free atoms' orbitals, made orthogonal by Löwdin's method, and our own script averages over energy, so counts and shares are approximate.", "A shell's centre is the mean energy of the middle 80% of its filled states, over all its element's atoms, and its marks are the means around their 10% and 90% points. Its count includes its share of the bonds, so a formally empty shell has one too.", "Energies are from the valence-band top, and states are counted down to −17 eV. A shell may have gaps between its marks, so its centre is a mean and needn't be a level. Weight in a distant band can pull a mark far out, and the centre too.", "The shares of the highest filled and the lowest empty state are means over any states that are degenerate with them. Those within 0.3 eV can differ, since a flatter band nearby can outweigh that state.", "The rest of the states lies in shells that aren't named, such as most elements' outer s, or in no orbital, as between the atoms. Most metals' empty p shells aren't projected on, so their neighbours' counts and shares take in part of that weight.", "These states are calculated without spin–orbit coupling, which would split Bi 6p, Pb 6p, Rb 4p and Sn 5p, and could mix or swap the make-up of the band edges.", "The remaining notes are on the crystal's structure and ground state.", "Without spin–orbit coupling, the gap in r²SCAN+rVV10 of a compound of Pb, Bi or Po can be far wider than the real one, as it is in PbTe and Bi₂Te₃.", "With spin–orbit coupling a gap in r²SCAN+rVV10 is usually too narrow, so it needn't be nearer the real one than the gap without."], "values": {"filled_shells": {"Rb 4p": {"electrons_per_atom": 6.0, "centre_eV": -12.57, "lower_mark_eV": -12.8, "upper_mark_eV": -12.3}, "Pb 6s": {"electrons_per_atom": 1.8, "centre_eV": -8.31, "lower_mark_eV": -11.0, "upper_mark_eV": -5.5}, "Pb 6p": {"electrons_per_atom": 2.5, "centre_eV": -2.06, "lower_mark_eV": -7.0, "upper_mark_eV": -0.9}, "Sn 5s": {"electrons_per_atom": 1.7, "centre_eV": -6.85, "lower_mark_eV": -9.3, "upper_mark_eV": -3.5}, "Sn 5p": {"electrons_per_atom": 2.6, "centre_eV": -2.21, "lower_mark_eV": -7.1, "upper_mark_eV": -1.0}, "Bi 6s": {"electrons_per_atom": 1.7, "centre_eV": -10.81, "lower_mark_eV": -11.9, "upper_mark_eV": -7.3}, "Bi 6p": {"electrons_per_atom": 3.6, "centre_eV": -2.16, "lower_mark_eV": -5.6, "upper_mark_eV": -0.9}}, "shares_within_0.3_eV_of_the_valence_band_top_percent": {"Bi 6p": 57, "Pb 6p": 14, "Sn 5p": 12, "Sn 5s": 4, "Pb 6s": 3, "Bi 6s": 1, "the rest": 8}, "shares_within_0.3_eV_of_the_conduction_band_bottom_percent": {"Sn 5p": 32, "Bi 6p": 23, "Pb 6p": 13, "Bi 6s": 8, "Sn 5s": 4, "Pb 6s": 3, "the rest": 17}, "shares_of_the_highest_filled_state_percent": {"Bi 6p": 66, "Pb 6p": 9, "Sn 5s": 7, "Sn 5p": 7, "Pb 6s": 5, "the rest": 6}, "shares_of_the_lowest_empty_state_percent": {"Sn 5p": 35, "Bi 6p": 33, "Pb 6p": 17, "Bi 6s": 6, "Pb 6s": 1, "the rest": 8}}, "structure": {"cell": {"a": 4.592, "c": 13.386}, "sites": [["Rb", "1a", 0, 0, 0], ["Rb", "1b", "1/3", "2/3", 0.4993], ["Pb", "1c", "2/3", "1/3", 0.6976], ["Sn", "1c", "2/3", "1/3", 0.2012], ["Bi", "1a", 0, 0, 0.3085], ["Bi", "1b", "1/3", "2/3", 0.81]], "relaxed_in": "r²SCAN+rVV10", "starting_structure": "a calculated one from the Open Quantum Materials Database"}, "ground_state": {"method": "r²SCAN+rVV10", "program": "our DFT code", "energy_above_hull_meV_per_atom": 16, "magnetic_order": "none"}, "notes_on_the_results": {"notes": ["The highest energy at which Rb 4p holds most of the states is −12.35 eV, and the next band begins 0.35 eV above that."]}, "run_times": {"this_property": ["Our DFT code, r²SCAN+rVV10 single point with density of states (6 atoms, 192 k-points, 980-point k-mesh for the density of states): 31 s on 16 vCPUs (Intel Xeon)."]}}